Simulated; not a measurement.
{"formula": "AgMg2GaS4", "space_group": "I-42m", "property": "lattice thermal conductivity", "of": {"temperature_K": 300}, "method": {"name": "the phonons' Boltzmann equation with three-phonon, four-phonon and isotope scattering, and wave-like tunnelling between branches, on forces from r²SCAN", "program": "The DFT code, phono3py 4.13 and FourPhonon 1.3, with our own scripts for the force constants", "known_error": "In our test of r²SCAN near 300 K on 44 crystals that are bonded in three dimensions, it lay typically 13% above single crystals' measured values and 50% above polycrystals', and one in ten was off by a factor of 2."}, "notes": ["The crystal is taken as perfectly ordered, and any mixing of its elements on one kind of site, as in a solid solution, would usually lower the conductivity, and greatly if their masses differ widely.", "The conductivity is a mean over directions, for the perfect lattice as it is at 0 K, whether or not that survives to this temperature.", "The force constants were fitted to the forces in 140 randomly displaced supercells, with Born charges found by perturbation theory with r²SCAN.", "The strongest bonds set the cubic forces' share, which says little of a loosely held atom.", "The carriers' medians are weighted by the heat that each mode carries, and that of the free path needn't be the product of the other two. These medians follow whichever modes still carry the heat, so more scattering can raise them.", "Branches are counted from the lowest at each wavevector.", "The phonons' mesh has 1,210 wavevectors, and a listed mode's share of the heat is that of all its equivalent wavevectors together. The modes nearest Γ also stand for the longer waves that the mesh misses, so their shares, and those of the lowest frequencies, depend on the mesh. The four-phonon rates are sampled at random, so the lifetime and share of a mode that is scattered mostly that way can be far off.", "Tunnelling between branches is in the conductivity, and is left out of the shares of the heat and of the medians.", "The grains' walls are taken to scatter every phonon. The values by axis within one grain have the bulk crystal's tunnelling.", "Wavevectors q are in the reciprocal axes of the conventional cell.", "The remaining notes are on the crystal's structure and ground state.", "r²SCAN puts Cu's and Ag's filled d levels too high, so such a compound's gap is typically 0.6 to 1.1 eV too narrow, and can close."], "values": {"conductivity_W_per_m_K": 3.5, "conductivity_by_axis_W_per_m_K": {"a": 3.7, "b": 3.7, "c": 3.1}, "isotopically_pure_conductivity_W_per_m_K": 3.5, "conductivity_in_100_nm_grains_W_per_m_K": 2.1, "conductivity_by_axis_within_one_100_nm_grain_W_per_m_K": {"a": 2.3, "b": 2.3, "c": 1.8}, "frequency_below_which_heat_is_carried_in_100_nm_grains_cm-1": {"50%": 81, "90%": 194}, "percent_of_heat_by_the_lowest_three_branches_in_100_nm_grains": 40, "lattice_thermal_diffusivity_mm2_per_s": 2.1, "isochoric_heat_capacity_MJ_per_m3_K": 1.67, "heat_carriers": {"median_free_path_nm": 49, "median_speed_km_per_s": 2.2, "median_lifetime_ps": 23, "percent_of_heat_capacity_that_carries_half_the_heat": 0.58}, "frequency_below_which_heat_is_carried_cm-1": {"50%": 33, "90%": 144}, "percent_of_heat_by_frequency_cm-1": {"0 to 25": 30, "25 to 50": 31, "50 to 75": 4, "75 to 100": 11, "100 to 125": 8, "125 to 150": 7, "150 to 175": 2, "175 to 200": 1, "200 to 225": 1, "225 to 250": 0, "over 250": 5}, "percent_of_heat_by_branch": {"1": 30, "2": 24, "3": 9, "4": 5, "5": 4, "6": 6, "7 to 24": 22}, "modes_that_carry_the_most_heat": [{"branch": 1, "at": "q = (1/11, 0, 0)", "equivalent_wavevectors": 4, "frequency_cm-1": 14, "speed_km_per_s": 2.6, "lifetime_ps": 280, "percent_of_heat": 7.6}, {"branch": 2, "at": "q = (1/11, 0, 0)", "equivalent_wavevectors": 4, "frequency_cm-1": 15, "speed_km_per_s": 2.8, "lifetime_ps": 200, "percent_of_heat": 5.8}, {"branch": 1, "at": "q = (1/11, 0, 1/5)", "equivalent_wavevectors": 8, "frequency_cm-1": 15, "speed_km_per_s": 1.9, "lifetime_ps": 140, "percent_of_heat": 3.8}, {"branch": 3, "at": "q = (1/11, 0, 0)", "equivalent_wavevectors": 4, "frequency_cm-1": 26, "speed_km_per_s": 4.6, "lifetime_ps": 43, "percent_of_heat": 3.6}, {"branch": 2, "at": "q = (1/11, 0, 1/5)", "equivalent_wavevectors": 8, "frequency_cm-1": 25, "speed_km_per_s": 2.7, "lifetime_ps": 54, "percent_of_heat": 3.0}, {"branch": 2, "at": "q = (1/11, 1/11, 1/5)", "equivalent_wavevectors": 8, "frequency_cm-1": 22, "speed_km_per_s": 2.2, "lifetime_ps": 81, "percent_of_heat": 2.6}, {"branch": 1, "at": "q = (1/11, 1/11, 1/5)", "equivalent_wavevectors": 8, "frequency_cm-1": 20, "speed_km_per_s": 2.0, "lifetime_ps": 92, "percent_of_heat": 2.4}, {"branch": 2, "at": "q = (1/11, 1/11, 0)", "equivalent_wavevectors": 4, "frequency_cm-1": 24, "speed_km_per_s": 2.9, "lifetime_ps": 79, "percent_of_heat": 2.2}], "heat_capacity_weighted_anharmonic_linewidth_percent_of_frequency": 2.0, "cubic_forces_at_classical_thermal_displacements_percent_of_harmonic": 21, "four_phonon_percent_of_heat_carrying_phonons_scattering": 20, "tunnelling_percent_of_conductivity": 5}, "structure": {"cell": {"a": 5.737, "c": 10.749}, "sites": [["Ag", "2a", 0, 0, 0], ["Mg", "4d", 0, 0.5, 0.25], ["Ga", "2b", 0, 0, 0.5], ["S", "8i", 0.2285, 0.2285, 0.3763]], "relaxed_in": "r²SCAN", "starting_structure": "a calculated one from the Alexandria database"}, "ground_state": {"method": "r²SCAN", "program": "dft", "energy_above_hull_meV_per_atom": 12, "magnetic_order": "none"}, "notes_on_the_results": {"notes": ["The conductivity would be 27% higher without four-phonon scattering, and unchanged in the relaxation-time approximation.", "Our own correction for the longest sound waves, which phono3py's mesh samples poorly, gives 14% of the conductivity.", "Tunnelling isn't calculated again for the mean values without four-phonon scattering, with one isotope of each element and in grains, but is held at 0.16 W/(m K).", "By the fitted force constants, the lowest optical mode at Γ is 61 cm⁻¹, moving the atoms mostly along c, with 63% of its kinetic energy on Ag, 22% on Ga and 11% on S; and the lowest mode of the waves that double the cell, at q = (1/2, 0, 1/2), is 43 cm⁻¹, moving the atoms mostly along c, with 87% of its kinetic energy on Ag.", "A separate calculation of its harmonic spectrum, by frozen waves, found no imaginary mode at its own wavevectors."]}, "run_times": {"this_property": ["Drawing of randomly displaced supercells: 1 s on 4 vCPUs (Intel Xeon).", "r²SCAN single point, 54 runs: from 8 s (40 atoms, 9 k-points) to 19 s (40 atoms, 12 k-points) on 16 vCPUs (AMD EPYC), summing to 10 min.", "r²SCAN single point, 90 runs: from 7 s (24 atoms, 9 k-points) to 30 s (32 atoms, 12 k-points) on 4 vCPUs (AMD EPYC), summing to 25 min.", "r²SCAN DFPT permittivity and Born charges with their ground state (8 atoms, 5×5×5 k-mesh, further k-points of its own for the field's response): 34 s on 4 vCPUs (Intel Xeon 6975P-C).", "phono3py and FourPhonon, phonon Boltzmann transport with three-phonon scattering and randomly sampled four-phonon processes, after a fit of force constants to given forces (8 atoms, 1,210 three-phonon q-points): 2.3 min on 16 vCPUs (AMD EPYC).", "Together these used 5.0 vCPU-hours."]}}